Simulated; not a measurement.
{"formula": "Y6SiTe5", "space_group": "C2/m", "property": "relaxed structure and formation energy", "method": {"name": "r²SCAN+rVV10", "program": "dft"}, "notes": ["A learned potential took the relaxation's first steps, and DFT finished it. No distortion of lower symmetry was looked for, except any that an order of spins or orbitals brings, so the crystal may be unstable against one.", "The values with spin–orbit coupling rest on a further run, with no atom moved. All the others leave it out.", "The hull is built from a list of measured and predicted phases of these elements, in the same method. Most of those were relaxed by a learned potential and then loosely by DFT, which in a few left the potential's cell as it was.", "In our tests the cohesive energies of 22 transition metals missed by 0.4 eV per atom on average, and a compound carries its elements' errors in proportion.", "The states at the Fermi level are averaged over about 0.1 eV.", "A label such as Y1 counts that element's sites, in the structure's order.", "The formation energy is relative to hcp Y (ferromagnetic in r²SCAN+rVV10, unlike the real metal; the moments lower that metal by about 40 meV per Y atom), diamond Si and trigonal Te.", "Our list of phases has no other structure of this formula, so none was compared."], "values": {"formation_energy_eV_per_atom": -1.538, "energy_above_hull_meV_per_atom": 0, "cohesive_energy_eV_per_atom": 5.15, "band_gap_eV": 0.0, "states_at_fermi_level_per_eV_per_atom": 0.48, "unenhanced_sommerfeld_coefficient_mJ_per_K2_per_mol_of_atoms": 1.13, "density_g_per_cm3": 5.83, "volume_Å3_per_atom": 28.47, "magnetic_order": "none", "formation_energy_with_spin_orbit_eV_per_atom": -1.531, "band_gap_with_spin_orbit_eV": 0.0, "states_at_fermi_level_with_spin_orbit_per_eV_per_atom": 0.48, "dimensions_of_bonding": 3, "is_polar": false, "nearest_neighbours_Å": {"Y–Si": 2.79, "Y–Te": 3.06}, "neighbours": {"Y1": "1 Si at 2.81 Å and 5 Te (2 at 3.09, 2 at 3.11 and 1 at 3.30 Å)", "Y2": "1 Si at 2.79 Å and 5 Te at 3.06 to 3.23 Å", "Si": "6 Y (4 at 2.79 and 2 at 2.81 Å) [octahedron]", "Te1": "6 Y (4 at 3.06 and 2 at 3.30 Å)", "Te2": "6 Y (2 at 3.07 and 4 at 3.09 Å)", "Te3": "6 Y (2 at 3.06, 2 at 3.11 and 2 at 3.23 Å)"}, "shortest_distances_of_other_pairs_Å": {"Y–Y": 3.93}, "lowest_mixture_of_other_formulas": [{"formula": "YTe", "space_group": "P6_3/mmc", "share_of_atoms": 0.5, "formation_energy_eV_per_atom": -1.578, "structure_is_by_analogy": true}, {"formula": "Y3SiTe2", "space_group": "Fddd", "share_of_atoms": 0.5, "formation_energy_eV_per_atom": -1.46, "structure_is_by_analogy": true}], "energy_above_that_mixture_meV_per_atom": -19}, "structure": {"cell": {"a": 7.488, "b": 12.948, "c": 7.473, "beta": 109.44}, "sites": [["Y", "4i", 0.2235, 0, 0.7641], ["Y", "8j", 0.2281, 0.1523, 0.2299], ["Si", "2a", 0, 0, 0], ["Te", "2d", 0, 0.5, 0.5], ["Te", "4g", 0, 0.3352, 0], ["Te", "4h", 0, 0.1756, 0.5]], "relaxed_in": "r²SCAN+rVV10", "before_relaxation": {"source": "a calculated one from the Alexandria database", "space_group": "C2/m", "cell": {"a": 7.527, "b": 13.016, "c": 7.517, "beta": 109.4}, "sites": [["Y", "4i", 0.2229, 0, 0.7646], ["Y", "8j", 0.2272, 0.1519, 0.2286], ["Si", "2a", 0, 0, 0], ["Te", "2d", 0, 0.5, 0.5], ["Te", "4g", 0, 0.3354, 0], ["Te", "4h", 0, 0.1759, 0.5]]}}, "notes_on_the_results": {"notes": ["Through its 5 Te, each Y shares edges with 8 Y, and corners with 9 Y (Y–Te–Y 79 to 180°). That count leaves out Si.", "The YTe in the mixture lies 35 meV per atom below a measured form, which is in space group Fm-3m (COD 9008769).", "The relaxed crystal is itself among the listed phases, one from Alexandria.", "No lower state came from starting with parallel or opposed spins."], "on_the_method": {"known_error": "On compounds with a large volume per atom in our tests, it missed measured formation enthalpies by 0.06 eV per atom and volumes by 1.7% on average. Its competing phases and elements may have used any of our builds. Put on one zero, their energies agreed within 0.13 meV per atom in nine of ten, but about one magnetic run in fifty ended in another state."}}, "run_times": {"relaxation_and_ground_state": ["The learned potential PET-MAD, first guess at the structure, which DFT may not use (12 atoms): 15 s on 4 vCPUs (AMD EPYC).", "r²SCAN+rVV10 single point (12 atoms, 3×3×3 k-mesh, spin-polarised): 21 s on 4 vCPUs (AMD EPYC).", "r²SCAN+rVV10 single point, 11 runs: from 7 s (12 atoms, 96 k-points, light settings) to 22 s (12 atoms, 96 k-points, spin-polarised, light settings) on 16 vCPUs (AMD EPYC), summing to 2.5 min.", "r²SCAN+rVV10 relaxation (12 atoms, 5×5×5 k-mesh, 5 steps): 16 s on 16 vCPUs (AMD EPYC).", "r²SCAN+rVV10 single point with band energies (12 atoms, 135 k-points, bands at 211 k-points): 20 s on 16 vCPUs (AMD EPYC).", "r²SCAN+rVV10 single point with density of states (12 atoms, 4×4×4 k-mesh, 8×8×8 k-mesh for the density of states): 13 s on 16 vCPUs (AMD EPYC).", "r²SCAN+rVV10+SOC single point with density of states (12 atoms, 4×4×4 k-mesh, 8×8×8 k-mesh for the density of states): 41 s on 16 vCPUs (AMD EPYC).", "Together these used 66 vCPU-minutes."]}}